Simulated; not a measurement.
{"formula": "TiP2S6", "space_group": "Fdd2", "property": "dielectric response", "method": {"name": "r²SCAN perturbation theory, at 0 K", "program": "dft"}, "notes": ["The indices and the reflectance, at normal incidence, hold well below the gap and above the vibrations, and the polarisability is by Clausius and Mossotti's relation. A single permittivity is a mean over directions, and the single index and the reflectance follow from the mean electronic permittivity. The principal indices are listed lowest first, and the birefringence is their spread.", "Tensors have x along a and y in the plane of a and b, and a Born tensor is that of the atom at its site's listed position, with a row for each direction of the field. An element's sites are numbered in the structure's order.", "The listed frequencies are harmonic, at Γ and transverse, with each degenerate set given once. Stability away from Γ wasn't calculated.", "The static permittivity is for a cell that keeps its shape, so it leaves out any part from a piezoelectric strain.", "The remaining notes are on the crystal's structure and ground state.", "The gap in r²SCAN is typically 20 to 30% too narrow, by our tests."], "caution": "Some of these results are doubtful; see the notes after them.", "values": {"static_permittivity": 9.35, "electronic_permittivity": 5.53, "ionic_permittivity": 3.82, "refractive_index": 2.35, "principal_refractive_indices": [2.063, 2.305, 2.651], "birefringence": 0.589, "reflectance_below_the_gap": 0.163, "electronic_polarisability_Å3_per_formula_unit": 34.1, "static_permittivity_tensor": [[6.24, 0, 0], [0, 8.68, 0], [0, 0, 13.1]], "electronic_permittivity_tensor": [[4.25, 0, 0], [0, 5.31, 0], [0, 0, 7.03]], "born_charges_e": [{"site": "Ti", "mean": 4.21, "tensor": [[3.2, -1.25, 0], [-0.77, 4.0, 0], [0, 0, 5.44]]}, {"site": "P", "mean": 2.34, "tensor": [[1.08, 0.9, 1.29], [0.62, 2.19, 1.67], [-0.55, 1.75, 3.76]]}, {"site": "S1", "mean": -1.39, "tensor": [[-0.95, -0.65, -0.74], [-0.5, -1.62, -0.87], [-0.56, -1.02, -1.61]]}, {"site": "S2", "mean": -1.67, "tensor": [[-0.92, 0.21, 0.54], [0.48, -0.71, -0.5], [0.68, -0.54, -3.4]]}, {"site": "S3", "mean": -1.38, "tensor": [[-0.81, 0.58, -0.67], [0.56, -1.86, 0.64], [-0.62, 0.82, -1.47]]}], "infrared_active_frequencies_cm-1": [40, 54, 81, 85, 94, 96, 110, 129, 136, 147, 156, 166, 177, 185, 213, 216, 226, 239, 241, 251, 270, 274, 284, 287, 295, 322, 326, 335, 385, 451, 454, 539, 570, 575, 587, 597, 605, 605], "permittivity_that_each_adds": [0.01, 0.01, 0.0, 0.01, 0.01, 0.01, 0.08, 0.02, 0.04, 0.02, 0.11, 0.02, 0.0, 0.23, 0.0, 0.0, 0.04, 0.04, 0.56, 0.0, 0.0, 0.71, 0.41, 0.83, 0.11, 0.04, 0.05, 0.02, 0.07, 0.01, 0.01, 0.07, 0.07, 0.02, 0.14, 0.03, 0.01, 0.01], "other_optical_frequencies_cm-1": [96, 131, 137, 180, 184, 194, 272, 291, 348, 387, 552, 597, 619], "highest_polar_longitudinal_frequency_cm-1": 618}, "structure": {"cell": {"a": 7.944, "b": 11.28, "c": 21.172}, "sites": [["Ti", "8a", 0, 0, 0], ["P", "16b", 0.1086, 0.0626, 0.1634], ["S", "16b", 0.0188, 0.2292, 0.1738], ["S", "16b", 0.0308, 0.2723, 0.3293], ["S", "16b", 0.016, 0.2157, 0.9864]], "relaxed_in": "r²SCAN", "starting_structure": "a measured one from the Crystallography Open Database"}, "ground_state": {"method": "r²SCAN", "program": "dft", "energy_above_hull_meV_per_atom": 0, "magnetic_order": "none"}, "notes_on_the_results": {"notes": ["The k-mesh may be coarse for the vibrations. It wasn't refined further, since a small error in their forces would change the static permittivity by under 4%.", "Of the 3.82 that the ions add to the mean permittivity, 0.83 comes from the vibration at 287 cm⁻¹ (kinetic energy 67% S and 30% Ti), 0.71 from that at 274 cm⁻¹ (64% S and 30% P) and 0.56 from that at 241 cm⁻¹ (80% S and 17% Ti). The lowest vibration that adds 0.1 or more is at 156 cm⁻¹ (74% S and 21% Ti), and adds 0.11. The polar vibrations' mean frequency, weighted by what each adds and taken over inverse squares, is 245 cm⁻¹. That leaves out those under 110 cm⁻¹, which together add only 0.04.", "The lowest optical vibration's kinetic energy is 73% S and 19% P, and the highest one's 62% P and 38% S.", "The remaining notes are on the crystal's structure and ground state.", "Its volume ends 9% larger and its cell's a ends 7% longer than in the measured structure from which it began, which is beyond the usual error."], "on_the_method": {"known_error": "In our tests against measurements, in r²SCAN, electronic permittivities over 5, in transition metals' compounds, were typically 16% too high (12 crystals), and static ones under 20 in those compounds were 13% off (10, mostly measured at room temperature)."}}, "run_times": {"this_property": ["r²SCAN DFPT Γ-point phonons, permittivity and Born charges with their ground state (18 atoms, 32 k-points, 32-point k-mesh for the density and further k-points of its own for the field's response): 57 s on 16 vCPUs (AMD EPYC)."]}}